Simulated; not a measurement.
{"material": "amorphous SiO₂/largely crystalline HfO₂ with an oxide layer of 50% Dy and 50% Hg", "family": "dipole layers between amorphous silica and largely crystalline hafnia", "design": {"dopant": "Hg", "codopant": "Dy", "share": 50}, "added_cations_1e14_per_cm2": {"Dy": 3.63, "Hg": 3.63}, "method": "Learned potentials made this structure. NEP89 quenched the two films, and PET-MAD relaxed them, and then, with every mass set to 25 u, melted the middle of the stack at 5000 K, held it at 3200 K for 4.5 ps, cooled it to 1400 K in 9 ps and then to 100 K, and relaxed it. r²SCAN in our DFT code at 500 eV (PAW, Γ point, dipole correction) then relaxed it for up to 12 steps, towards 0.12 eV/Å. Atoms tagged 0 stayed where the potentials put them, and those tagged 2 moved as one body. The undoped stacks' and crystalline oxides' values were calculated beforehand in our DFT code, with the same PAW files. A threshold shift is the vacuum step of a blank, which is the same stack with a layer of HfO₂, less this stack's. The learned potential is poor for open 4f shells, so it melted Y in place of Dy, and only the DFT relaxation tells the two apart. There Dy is trivalent, with its 4f electrons held in the core, so their levels are left out of the gap.", "check_against_measurements": "This method missed its check: for six elements, differences between mean shifts were 0.32 V off, where 0.25 was allowed and predicting no change gives 0.44. That supports a large change's direction, and not its size. The other quantities are unchecked. Measured with Dy alone, in other stacks: about −0.25 V from a 1 nm cap, of which an unknown share reached the interface (Van Elshocht et al., Journal of Vacuum Science and Technology B 27, 209, 2009). No measured shift was compared for Hg.", "limits": "There is no silicon channel, gate metal or fixed charge, and the layer was put at the interface by hand. The potentials have no explicit long-range electrostatics. PET-MAD's energies favour large dipoles more than r²SCAN's do, so it probably exaggerates differences between layers. The slab's free faces can set its gap. The melt's height is fixed by an assumed volume for each oxide, which the added thickness mostly repeats.", "note": "This is one small glass. Its step scatters from glass to glass by 0.6 to 1.2 V, depending on the layer, so only the mean of many is a prediction. A state's shares are as our DFT code divides it among the atoms, and another division would give other shares.", "caution": "Some of these results are doubtful; see the notes after them.", "zero_of_the_shifts": "The blank only adds HfO₂ to HfO₂, which should shift nothing, yet its vacuum step lies 0.26 ± 0.05 V from that of the stack with no layer, for an unknown cause. So the zero of these shifts is unsure by about that much, and those from the blank were mostly more negative than the measured ones.", "r2SCAN": {"vacuum_step_hafnia_less_silica_eV": -0.305, "slab_gap_eV": 1.473, "highest_filled_state_shares": {"Si": 0.0, "O": 0.95, "Hf": 0.04, "Dy": 0.0, "Hg": 0.0}, "lowest_empty_state_shares": {"Si": 0.0, "O": 0.44, "Hf": 0.06, "Dy": 0.01, "Hg": 0.49}, "threshold_shift_V": -1.547, "largest_force_left_eV_per_angstrom": 1.133, "dopants": {"Dy": {"effective_coordination_number": 5.14, "oxygen_bond_angstrom": 2.268, "share_of_its_oxygens_on_Si": 0.32, "share_of_its_oxygens_on_Hf": 0.74}, "Hg": {"effective_coordination_number": 2.67, "oxygen_bond_angstrom": 2.128, "share_of_its_oxygens_on_Si": 0.33, "share_of_its_oxygens_on_Hf": 0.75}}, "Si_O_Si_bridges": 43, "oxygens_on_one_Si": 10, "O_O_bonds": 0}, "structure_from_the_learned_potentials": {"cell_angstrom": [10.5, 10.5, 29.0], "elements": "Si Si Si O O O O O Si O O O O O O O O O Si O Si O O O Si O O O O O Si O Si O O Si Si O Si Si Si O O O Si O O O Si O O Si O Si Si O O O O O O O O Si O O O Si Si O Si Si Hf O O Hf Hf O Hf O O O O O O Hf O Hf O Hf Hf O O Hf Hf O O O O Hf O O Hf O O O O Hf Hf Hf O Hf O O O O O Hf O O O O O Hf O Hf Hf O Hf O O O Hf O Hf O O O O O Hf O O O Dy O O O Dy O O O Hg O O O Hg Hg Dy Hg Dy O", "tags": "101000110010010110110100101010110101100011110110011011010001100101011000122122212221121222221212122211121121112211112121112121221111222221211121111111111111111111", "positions_angstrom": [[5.965, 7.72, 11.198], [5.356, 6.507, 5.782], [5.586, 1.545, 9.142], [4.18, 5.397, 5.621], [1.628, 4.806, 5.549], [1.114, 8.47, 7.716], [4.66, 2.218, 10.299], [6.908, 3.863, 10.25], [8.049, 5.33, 5.994], [6.78, 2.412, 8.447], [9.319, 8.185, 12.926], [6.089, 2.103, 5.93], [2.906, 4.525, 7.845], [4.259, 1.888, 12.972], [0.042, 10.028, 5.917], [0.548, 4.665, 12.064], [6.505, 6.192, 11.311], [6.75, 5.894, 5.189], [3.262, 5.547, 9.026], [7.24, 8.677, 11.134], [1.043, 8.726, 6.124], [5.319, 7.998, 9.745], [2.514, 9.02, 5.565], [9.442, 9.755, 8.25], [0.183, 2.056, 9.369], [4.476, 9.098, 7.468], [10.157, 5.142, 14.743], [7.927, 3.803, 6.502], [2.898, 10.165, 11.467], [8.487, 1.21, 6.699], [8.498, 3.793, 10.558], [0.979, 3.445, 9.565], [0.017, 8.71, 8.874], [2.574, 3.232, 11.618], [3.513, 2.834, 5.908], [4.593, 2.34, 14.566], [9.516, 9.796, 12.897], [0.571, 7.324, 5.463], [4.574, 1.642, 6.281], [4.758, 7.742, 8.302], [4.128, 2.838, 11.684], [9.08, 10.334, 14.377], [6.442, 0.376, 9.91], [6.224, 0.15, 12.548], [0.358, 5.767, 5.902], [9.17, 2.446, 9.871], [0.772, 9.023, 10.252], [5.62, 6.753, 7.365], [9.351, 6.058, 8.428], [2.185, 5.546, 10.207], [9.095, 5.03, 9.646], [4.083, 9.208, 5.887], [4.714, 5.138, 9.618], [1.539, 4.23, 10.865], [9.804, 0.37, 7.121], [9.646, 7.411, 9.224], [4.896, 7.964, 5.163], [0.142, 5.61, 7.523], [4.504, 1.344, 7.886], [8.691, 0.116, 11.704], [4.281, 0.867, 15.177], [0.369, 1.413, 7.826], [4.37, 0.25, 5.463], [5.793, 4.855, 10.776], [9.456, 5.36, 5.167], [0.585, 10.152, 12.63], [3.315, 7.041, 8.468], [1.348, 10.235, 11.189], [7.143, 10.285, 11.289], [8.207, 6.273, 7.314], [3.06, 4.377, 6.222], [7.349, 2.369, 6.911], [4.524, 9.76, 16.478], [10.002, 5.162, 23.781], [6.505, 7.968, 23.836], [10.162, 4.701, 16.895], [1.256, 9.12, 23.405], [10.004, 10.411, 23.782], [8.253, 3.869, 23.41], [4.961, 7.95, 12.418], [1.254, 7.65, 22.015], [1.252, 5.125, 21.823], [3.003, 5.162, 23.777], [6.221, 2.677, 14.632], [8.223, 1.114, 18.056], [3.004, 1.286, 22.307], [3.156, 6.814, 20.094], [8.256, 9.118, 23.41], [6.501, 2.719, 23.837], [6.503, 1.282, 22.312], [1.253, 3.87, 23.405], [8.251, 2.398, 22.023], [6.158, 5.46, 15.047], [3.005, 6.536, 22.307], [8.247, 7.006, 19.167], [4.762, 10.375, 21.824], [5.486, 8.947, 19.558], [3.005, 7.972, 23.832], [4.759, 5.126, 21.825], [4.754, 3.869, 23.407], [1.265, 3.604, 16.086], [2.608, 5.851, 15.553], [1.24, 6.697, 19.401], [8.254, 7.649, 22.021], [9.497, 6.387, 17.717], [4.118, 8.66, 14.867], [8.253, 5.122, 21.827], [1.643, 4.702, 14.226], [6.728, 10.234, 18.716], [2.995, 4.354, 16.947], [4.756, 7.65, 22.019], [10.002, 1.283, 22.31], [4.642, 0.654, 18.189], [6.751, 6.585, 17.789], [3.561, 3.559, 14.825], [6.53, 6.531, 20.214], [8.253, 10.373, 21.827], [8.336, 2.508, 19.362], [6.503, 5.16, 23.784], [9.976, 1.543, 20.241], [2.877, 3.398, 18.807], [4.439, 5.665, 17.639], [1.252, 10.375, 21.823], [6.302, 4.786, 17.024], [10.007, 7.971, 23.833], [4.773, 2.461, 19.021], [4.758, 9.12, 23.408], [1.252, 2.398, 22.016], [1.258, 2.243, 19.47], [6.494, 1.39, 20.047], [6.663, 3.653, 18.835], [9.938, 6.525, 20.238], [6.505, 6.533, 22.311], [4.754, 2.4, 22.018], [10.003, 6.534, 22.309], [6.504, 10.41, 23.786], [3.005, 10.412, 23.775], [8.201, 4.131, 16.399], [3.002, 2.722, 23.831], [1.445, 5.459, 17.899], [4.949, 7.07, 19.034], [3.07, 1.408, 20.228], [10.004, 2.721, 23.834], [8.317, 8.96, 18.946], [4.25, 10.0, 13.09], [5.019, 4.164, 12.03], [1.249, 8.568, 19.012], [4.82, 3.214, 17.119], [7.95, 4.482, 14.219], [2.673, 5.857, 13.053], [8.53, 3.954, 12.16], [6.412, 9.721, 16.785], [0.681, 8.646, 15.902], [3.767, 8.489, 17.796], [10.068, 3.408, 18.55], [0.868, 1.054, 10.402], [10.13, 10.015, 18.171], [7.525, 1.075, 14.565], [4.296, 6.561, 14.219], [10.268, 6.571, 12.263], [3.068, 9.779, 19.501], [1.465, 0.713, 18.32]]}, "structure_after_r2SCAN": {"cell_angstrom": [10.5, 10.5, 29.0], "elements": "Si Si Si O O O O O Si O O O O O O O O O Si O Si O O O Si O O O O O Si O Si O O Si Si O Si Si Si O O O Si O O O Si O O Si O Si Si O O O O O O O O Si O O O Si Si O Si Si Hf O O Hf Hf O Hf O O O O O O Hf O Hf O Hf Hf O O Hf Hf O O O O Hf O O Hf O O O O Hf Hf Hf O Hf O O O O O Hf O O O O O Hf O Hf Hf O Hf O O O Hf O Hf O O O O O Hf O O O Dy O O O Dy O O O Hg O O O Hg Hg Dy Hg Dy O", "tags": "101000110010010110110100101010110101100011110110011011010001100101011000122122212221121222221212122211121121112211112121112121221111222221211121111111111111111111", "positions_angstrom": [[6.013, 7.747, 11.17], [5.356, 6.507, 5.782], [5.568, 1.571, 9.146], [4.18, 5.397, 5.621], [1.628, 4.806, 5.549], [1.114, 8.47, 7.716], [4.596, 2.285, 10.258], [6.897, 3.847, 10.264], [8.049, 5.33, 5.994], [6.78, 2.412, 8.447], [9.381, 8.295, 12.976], [6.089, 2.103, 5.93], [2.906, 4.525, 7.845], [4.29, 1.936, 12.923], [0.042, 10.028, 5.917], [0.528, 4.778, 11.994], [6.552, 6.209, 11.282], [6.75, 5.894, 5.189], [3.293, 5.547, 9.005], [7.28, 8.712, 11.117], [1.043, 8.726, 6.124], [5.337, 8.019, 9.736], [2.514, 9.02, 5.565], [9.442, 9.755, 8.25], [0.186, 2.063, 9.344], [4.476, 9.098, 7.468], [10.165, 5.166, 14.576], [7.927, 3.803, 6.502], [2.925, 10.186, 11.344], [8.487, 1.21, 6.699], [8.496, 3.753, 10.507], [0.973, 3.463, 9.547], [0.017, 8.71, 8.874], [2.52, 3.284, 11.69], [3.513, 2.834, 5.908], [4.57, 2.389, 14.521], [9.566, 9.91, 12.925], [0.571, 7.324, 5.463], [4.574, 1.642, 6.281], [4.758, 7.742, 8.302], [4.098, 2.899, 11.655], [9.157, 10.492, 14.382], [6.413, 0.436, 9.975], [6.245, 0.14, 12.593], [0.358, 5.767, 5.902], [9.159, 2.433, 9.786], [0.738, 9.047, 10.266], [5.62, 6.753, 7.365], [9.351, 6.058, 8.428], [2.245, 5.543, 10.209], [9.075, 5.018, 9.631], [4.083, 9.208, 5.887], [4.768, 5.168, 9.557], [1.523, 4.262, 10.828], [9.804, 0.37, 7.121], [9.659, 7.402, 9.234], [4.896, 7.964, 5.163], [0.142, 5.61, 7.523], [4.504, 1.344, 7.886], [8.708, 0.173, 11.718], [4.147, 0.934, 15.111], [0.369, 1.413, 7.826], [4.37, 0.25, 5.463], [5.808, 4.883, 10.742], [9.456, 5.36, 5.167], [0.64, 10.229, 12.627], [3.315, 7.041, 8.468], [1.359, 10.266, 11.16], [7.163, 10.322, 11.32], [8.207, 6.273, 7.314], [3.06, 4.377, 6.222], [7.349, 2.369, 6.911], [4.523, 9.807, 16.312], [10.034, 5.094, 23.521], [6.537, 7.901, 23.576], [10.146, 4.618, 16.702], [1.287, 9.052, 23.145], [10.036, 10.344, 23.522], [8.284, 3.802, 23.15], [5.019, 7.967, 12.401], [1.286, 7.582, 21.755], [1.284, 5.058, 21.563], [3.034, 5.094, 23.516], [6.184, 2.707, 14.676], [8.153, 1.181, 17.879], [3.036, 1.219, 22.046], [3.255, 6.788, 19.856], [8.287, 9.051, 23.149], [6.532, 2.652, 23.577], [6.534, 1.215, 22.052], [1.285, 3.802, 23.144], [8.283, 2.331, 21.763], [6.175, 5.47, 14.848], [3.036, 6.468, 22.046], [8.283, 6.99, 18.857], [4.794, 10.308, 21.564], [5.5, 8.895, 19.24], [3.036, 7.904, 23.572], [4.791, 5.059, 21.565], [4.786, 3.802, 23.147], [1.263, 3.607, 15.89], [2.463, 5.958, 15.463], [1.303, 6.5, 19.403], [8.286, 7.581, 21.76], [9.597, 6.431, 17.34], [4.031, 8.693, 14.743], [8.284, 5.055, 21.566], [1.613, 4.693, 14.005], [6.742, 10.264, 18.48], [2.992, 4.293, 16.82], [4.788, 7.583, 21.758], [10.033, 1.216, 22.049], [4.652, 0.598, 18.045], [6.81, 6.461, 17.52], [3.579, 3.683, 14.715], [6.605, 6.543, 19.933], [8.284, 10.306, 21.567], [8.304, 2.539, 19.229], [6.535, 5.092, 23.524], [9.978, 1.488, 19.99], [2.86, 3.363, 18.658], [4.441, 5.659, 17.297], [1.284, 10.308, 21.562], [6.284, 4.656, 16.77], [10.038, 7.904, 23.572], [4.762, 2.405, 18.916], [4.789, 9.052, 23.147], [1.283, 2.331, 21.755], [1.27, 2.166, 19.322], [6.476, 1.367, 19.843], [6.619, 3.648, 18.655], [9.907, 6.478, 19.963], [6.537, 6.466, 22.05], [4.786, 2.333, 21.757], [10.034, 6.467, 22.048], [6.536, 10.342, 23.525], [3.037, 10.345, 23.515], [8.218, 4.077, 16.18], [3.033, 2.654, 23.57], [1.441, 5.334, 17.854], [5.031, 7.006, 18.758], [3.096, 1.334, 19.974], [10.036, 2.654, 23.574], [8.353, 8.947, 18.64], [4.228, 10.031, 12.992], [4.972, 4.241, 11.983], [1.308, 8.314, 18.65], [4.759, 3.131, 16.984], [8.012, 4.61, 14.028], [2.683, 5.921, 12.989], [8.584, 3.826, 12.107], [6.419, 9.769, 16.54], [1.614, 7.567, 16.672], [3.731, 8.45, 17.545], [10.033, 3.41, 18.388], [0.874, 1.094, 10.4], [10.107, 10.044, 18.241], [7.548, 1.145, 14.608], [4.335, 6.601, 14.139], [10.31, 6.723, 12.205], [3.216, 9.662, 19.377], [1.433, 0.563, 18.193]]}, "notes_on_the_results": {"known_limit": "Where our DFT code holds a lanthanide's 4f shell in the core, it uses pslibrary's PAW files with an added f projector. That projector was set by agreement with VASP, so a repeat in VASP isn't wholly independent. "}, "run_times": ["melt and quench of 2 cells with the learned potential PET-MAD, 64 runs (162 atoms): 2,277 to 5,205 s each on 4 vCPUs (AMD EPYC, Intel Xeon).", "r²SCAN relaxation in our DFT code, 122 runs (162 atoms): 187 to 1,549 s each on 16 vCPUs (AMD EPYC, Intel Xeon).", "HSE06 single point in our DFT code, 3 runs (162 atoms): 560 to 1,473 s each on 16 vCPUs (AMD EPYC, Intel Xeon)."]}